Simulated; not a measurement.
{"formula": "P", "space_group": "Cmce", "property": "relaxed structure and formation energy", "method": {"name": "r²SCAN+rVV10", "program": "dft", "known_error": "On layered crystals in our tests, it missed measured formation enthalpies by 0.08 eV per atom and volumes by 1.9% on average."}, "notes": ["A learned potential took the relaxation's first steps, and DFT finished it. No distortion of lower symmetry was looked for, except any that an order of spins or orbitals brings, so the crystal may be unstable against one.", "The hull is built from a list of measured and predicted phases of these elements, in the same method. Most of those were relaxed by a learned potential and then loosely by DFT, which in a few left the potential's cell as it was."], "caution": "Some of these results are doubtful; see the notes after them.", "structure": {"cell": {"a": 3.302, "b": 10.695, "c": 4.467}, "sites": [["P", "8f", 0, 0.0991, 0.0851]], "relaxed_in": "r²SCAN+rVV10", "before_relaxation": {"source": "a measured one from the Crystallography Open Database", "space_group": "Cmce", "cell": {"a": 3.316, "b": 10.484, "c": 4.379}, "sites": [["P", "8f", 0, 0.1016, 0.0807]]}}, "values": {"formation_energy_eV_per_atom": 0.0, "energy_above_hull_meV_per_atom": 0, "cohesive_energy_eV_per_atom": 3.55, "band_gap_eV": 0.0, "states_at_fermi_level_per_eV_per_atom": 0.004, "unenhanced_sommerfeld_coefficient_mJ_per_K2_per_mol_of_atoms": 0.01, "density_g_per_cm3": 2.61, "volume_Å3_per_atom": 19.72, "magnetic_order": "none", "dimensions_of_bonding": 2, "is_polar": false, "nearest_neighbours_Å": {"P–P": 2.21}, "neighbours": {"P": "3 P (2 at 2.21 and 1 at 2.25 Å)"}}, "measured": ["Measured at 293 K: a = 3.316 Å, b = 10.484 Å and c = 4.379 Å (Lange et al., Inorganic Chemistry, 2007; COD 4307698). The relaxed volume is 3.6% larger. In the measured cell, the relaxed fractional coordinates put every atom within 0.04 Å of its measured place.", "The measured band gap is 0.287 eV, at 2 K, by photoluminescence, on a single crystal, taken here to be of the form with space group Cmce (Carré et al., arXiv:2010.15449, 2020).", "The measured binding energy of the exciton is 0.0097 eV, at 12 K, by infrared magneto-reflection, on a single crystal (Okamura et al., arXiv:2410.04019, 2024).", "The measured electron mass is 1 mₑ, along a, by time- and angle-resolved photoemission, on a single crystal (Nurmamat et al., Scientific Reports, 2018). In this crystal's measurements the axes have been renamed where needed, so that a, b and c should be those of about 3.32, 10.48 and 4.38 Å. The papers and the calculated cell may name them otherwise.", "The measured hole mass is 0.648 mₑ, along a, by cyclotron resonance, on a single crystal (quoted by Li et al., arXiv:1411.6572, 2014). In this crystal's measurements the axes have been renamed where needed, so that a, b and c should be those of about 3.32, 10.48 and 4.38 Å. The papers and the calculated cell may name them otherwise.", "The measured hole mass is 0.28 mₑ, along b, by cyclotron resonance, on a single crystal (quoted by Li et al., arXiv:1411.6572, 2014). In this crystal's measurements the axes have been renamed where needed, so that a, b and c should be those of about 3.32, 10.48 and 4.38 Å. The papers and the calculated cell may name them otherwise.", "The measured hole mass is 0.076 mₑ, along c, by cyclotron resonance, on a single crystal (quoted by Li et al., arXiv:1411.6572, 2014). In this crystal's measurements the axes have been renamed where needed, so that a, b and c should be those of about 3.32, 10.48 and 4.38 Å. The papers and the calculated cell may name them otherwise.", "The measured bulk modulus is 29.8 GPa, at room temperature, by X-ray diffraction under pressure, on a powder (Muhammad et al., arXiv:2307.07533, 2023).", "The measured slope of the bulk modulus with pressure is 5.7, at room temperature, by X-ray diffraction under pressure, on a powder (Muhammad et al., arXiv:2307.07533, 2023).", "The measured Debye temperature is 306 K, from heat capacity below 5 K, on a single crystal (Machida et al., arXiv:1802.05867, 2018).", "The measured pressure of the first change of structure is about 5 GPa, to the rhombohedral A7 structure, at room temperature, by X-ray diffraction, on a powder (Muhammad et al., arXiv:2307.07533, 2023).", "The measured heat capacity is 21.55 J/(K·mol of atoms), at 298 K (quoted by Bonometti et al., RSC Advances, 2025).", "The measured standard entropy is 22.59 J/(K·mol of atoms), at 298 K (quoted by Bonometti et al., RSC Advances, 2025).", "The measured linear thermal expansion is 6.46 × 10⁻⁶/K, along a, a mean, from 298 to 750 K, by X-ray diffraction, on a powder (Muhammad et al., arXiv:2307.07533, 2023). Expansion usually quickens as a crystal warms, so a value that takes in higher temperatures tends to lie above the one at 300 K. In this crystal's measurements the axes have been renamed where needed, so that a, b and c should be those of about 3.32, 10.48 and 4.38 Å. The papers and the calculated cell may name them otherwise.", "The measured linear thermal expansion is 12.08 × 10⁻⁶/K, along b, a mean, from 298 to 750 K, by X-ray diffraction, on a powder (Muhammad et al., arXiv:2307.07533, 2023). Expansion usually quickens as a crystal warms, so a value that takes in higher temperatures tends to lie above the one at 300 K. In this crystal's measurements the axes have been renamed where needed, so that a, b and c should be those of about 3.32, 10.48 and 4.38 Å. The papers and the calculated cell may name them otherwise.", "The measured linear thermal expansion is 6.72 × 10⁻⁶/K, along c, a mean, from 298 to 750 K, by X-ray diffraction, on a powder (Muhammad et al., arXiv:2307.07533, 2023). Expansion usually quickens as a crystal warms, so a value that takes in higher temperatures tends to lie above the one at 300 K. In this crystal's measurements the axes have been renamed where needed, so that a, b and c should be those of about 3.32, 10.48 and 4.38 Å. The papers and the calculated cell may name them otherwise.", "The measured thermal conductivity of the lattice is 83 W/(m K), along a, at 300 K, by beam-offset time-domain thermoreflectance, on single crystals (Sun et al., arXiv:1606.05984, 2016). In this crystal's measurements the axes have been renamed where needed, so that a, b and c should be those of about 3.32, 10.48 and 4.38 Å. The papers and the calculated cell may name them otherwise.", "The measured thermal conductivity of the lattice is 6.5 W/(m K), along b, through the layers, at 300 K, by time-domain thermoreflectance, on single crystals (Sun et al., arXiv:1606.05984, 2016). In this crystal's measurements the axes have been renamed where needed, so that a, b and c should be those of about 3.32, 10.48 and 4.38 Å. The papers and the calculated cell may name them otherwise.", "The measured thermal conductivity of the lattice is 28 ± 5 W/(m K), along c, at 300 K, by beam-offset time-domain thermoreflectance, on single crystals (Sun et al., arXiv:1606.05984, 2016). In this crystal's measurements the axes have been renamed where needed, so that a, b and c should be those of about 3.32, 10.48 and 4.38 Å. The papers and the calculated cell may name them otherwise.", "The measured highest Raman-active phonon that isn't an LO mode is 467 cm⁻¹, by Raman scattering, on exfoliated flakes (Liu et al., arXiv:1505.07061, 2015).", "The measured static permittivity is 13, along a, by optical means (quoted by Li et al., arXiv:2301.00603, 2023). In this crystal's measurements the axes have been renamed where needed, so that a, b and c should be those of about 3.32, 10.48 and 4.38 Å. The papers and the calculated cell may name them otherwise.", "The measured static permittivity is 8.3, along b, by optical means (quoted by Li et al., arXiv:2301.00603, 2023). In this crystal's measurements the axes have been renamed where needed, so that a, b and c should be those of about 3.32, 10.48 and 4.38 Å. The papers and the calculated cell may name them otherwise.", "The measured static permittivity is 16.5, along c, by optical means (quoted by Li et al., arXiv:2301.00603, 2023). In this crystal's measurements the axes have been renamed where needed, so that a, b and c should be those of about 3.32, 10.48 and 4.38 Å. The papers and the calculated cell may name them otherwise.", "The measured isotropic chemical shift of its P atoms is 18.5 ppm, relative to 85% H₃PO₄, at 20 °C, by magic-angle-spinning NMR, on a physical mixture with PMMA (Passaglia et al., arXiv:1804.03907, 2018).", "A measured gap includes the effects of vibrations and of spin–orbit coupling, which usually narrow it, and an optical one is lower again by the exciton's binding. Where the gap is indirect, a value that isn't said to be direct or indirect may be the lowest direct gap.", "Measured: band gap 0.33 eV (black phosphorus (orthorhombic), 4.4 K, scanning tunneling spectroscopy).", "Measured: band gap 0.35 eV (orthorhombic black phosphorus (A17)).", "Measured: cohesive energy 3.43 eV per atom (black phosphorus).", "Measured: density 2.7 g/cm³ (black phosphorus, approximate).", "Measured: density 2.69 g/cm³ (orthorhombic black).", "Measured on P (phase not stated): formation enthalpy -4.2 kcal/mol (relative to solid P4).", "Measured on P (red): formation enthalpy -17.5 kJ/mol (298.15 K).", "Measured on P (phase not stated): formation enthalpy -4.2 kcal/mol, or -0.182 eV/atom (relative to solid P4).", "Measured: volume 19.03 Å³/atom (293 K, diffraction)."], "notes_on_the_results": {"notes": ["The states at the Fermi level are averaged over about 0.1 eV. The mesh of k-points doesn't resolve so few, so they and the Sommerfeld coefficient are only rough.", "The strongest bonds, judged by their lengths, form layers, and the shortest contact between those is P–P at 3.71 Å.", "The formation energy is relative to black P (measured enthalpies start from red P or else from white P, which lies higher).", "Another structure of this formula, in space group P2/c, lies 5 meV per atom below the crystal, which counts as a tie, and its volume is about 12% larger.", "The relaxed crystal is itself among the listed phases, one from the Materials Project, and the Materials Project or the COD lists a sample in its space group.", "No moments survive from a start with parallel spins.", "Any gap is under 0.05 eV, as the valence and conduction bands touch or nearly do. They are at most 0.01 eV apart.", "Its bands, in r²SCAN+rVV10, touch or overlap only slightly, and that functional can close a real gap."]}, "run_times": {"relaxation_and_ground_state": ["r²SCAN+rVV10 single point (4 atoms, 135 k-points, spin-polarised): 15 s on 4 vCPUs (AMD EPYC).", "r²SCAN+rVV10 relaxation, 2 runs (4 atoms): 22 s (480 k-points, 5 steps) and 41 s (216 k-points, 7 steps) on 4 vCPUs (AMD EPYC).", "r²SCAN+rVV10 relaxation (4 atoms, 2,646 k-points, 5 steps): 13 s on 16 vCPUs (AMD EPYC).", "r²SCAN+rVV10 single point with band energies, 2 runs (4 atoms, 576 k-points): 3 s (bands at 429 k-points) and 6 s (bands at 1,475 k-points) on 16 vCPUs (AMD EPYC).", "r²SCAN+rVV10 single point with band energies, 2 runs (4 atoms, 576 k-points): 5 s (bands at 13 k-points) and 8 s (bands at 4 k-points) on 4 vCPUs (AMD EPYC).", "Together these used 12 vCPU-minutes."]}}